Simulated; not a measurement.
{"formula": "C9H14ClNO6", "space_group": "C2/c", "property": "Bader charges", "method": {"name": "r²SCAN+rVV10, with Bader's analysis of the density", "program": "our DFT code", "known_error": "In our tests on over 100 crystals, our DFT code's and VASP's mean charges of an element differed by 0.01 e in the median, and by about 0.3 e at most, in perchlorates, where our DFT code's match a calculation with all the electrons."}, "notes": ["Sites are numbered by element in the order of the structure's list, and are given only where an element's atoms differ by 0.05 e or more.", "A Bader charge is not an oxidation state: in a salt it's usually smaller, and in an alloy it also counts how the atoms share the space.", "Our own script averages the atoms' charges, and gives any maximum of the density on a bond between two like atoms of a non-metal or metalloid to those atoms.", "The remaining notes are on the crystal's structure and ground state.", "In a crystal of molecules, the gap in r²SCAN+rVV10 was typically 35 to 45% narrower than by G₀W₀ in our tests."], "values": {"mean_charges_e": {"C": 0.51, "H": 0.36, "O": -1.25, "N": -1.34, "Cl": -0.74}, "charges_of_unlike_sites_e": {"C1": -0.01, "C2": 0.04, "C3": 0.52, "C4": 1.74, "C5": 0.0, "H1": 0.15, "H2": 0.51, "H3": 0.1, "H4": 0.61, "H5": 0.64, "H6": 0.06, "H7": 0.09, "H8": 0.67}, "mean_basin_volumes_Å3": {"C": 8.3, "H": 3.8, "O": 17.5, "N": 12.4, "Cl": 31.1}}, "structure": {"cell": {"a": 8.297, "b": 10.429, "c": 13.087, "beta": 102.56}, "sites": [["C", "4e", 0, 0.0115, 0.25], ["C", "8f", 0.0789, 0.0527, 0.6818], ["C", "8f", 0.0823, 0.1865, 0.6844], ["C", "8f", 0.1564, 0.0277, 0.1114], ["C", "8f", 0.1707, 0.2717, 0.6243], ["H", "4e", 0, 0.1154, 0.25], ["H", "4e", 0, 0.6555, 0.25], ["H", "8f", 0.1096, 0.272, 0.5416], ["H", "8f", 0.0938, 0.4143, 0.1168], ["H", "8f", 0.1716, 0.2951, 0.0757], ["H", "8f", 0.1733, 0.3692, 0.6542], ["H", "8f", 0.204, 0.264, 0.3696], ["H", "8f", 0.2544, 0.0299, -0.008], ["O", "8f", 0.1438, 0.3849, 0.0595], ["O", "8f", 0.178, 0.1426, 0.129], ["O", "8f", 0.1915, 0.0318, 0.5312], ["N", "4e", 0, 0.7555, 0.25], ["Cl", "4e", 0, 0.4532, 0.25]], "relaxed_in": "r²SCAN+rVV10", "starting_structure": "a measured one from the Crystallography Open Database"}, "ground_state": {"method": "r²SCAN+rVV10", "program": "our DFT code", "energy_above_hull_meV_per_atom": 127, "magnetic_order": "none"}, "notes_on_the_results": {"notes": ["The remaining notes are on the crystal's structure and ground state.", "Its volume ends 9% smaller than in the measured structure from which it began. The calculation leaves out thermal and zero-point expansion."]}, "run_times": {"this_property": ["Our DFT code, r²SCAN+rVV10 single point with Bader charges (62 atoms, 72 k-points): 48 s on 16 vCPUs (Intel Xeon)."]}}